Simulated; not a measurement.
{"formula": "Mn3P", "space_group": "I-4", "property": "altermagnetism and spin splitting", "method": {"name": "r²SCAN", "program": "dft", "known_error": "Its classing of a given order agreed with a second analysis for all 137 antiferromagnets in our tests, so it is as sure as the calculated order and structure."}, "notes": ["The remaining notes are on the crystal's structure and ground state.", "A real form can lie above another if it is made at high pressure or temperature. DFT can also misrank two forms, as r²SCAN puts rutile above anatase, and hcp Co above bcc.", "A non-collinear magnetic order, of which none was calculated, may be lower.", "r²SCAN can give a metal moments that are too large, or that the real one lacks, and can choose the wrong order.", "r²SCAN's large moments on Mn made several metals' volumes over 5% too large in our tests."], "caution": "The crystal's structure or ground state is in some doubt; see the notes after the results.", "values": {"is_altermagnet": false, "largest_spin_moment_within_a_sphere_μB": 3.41, "best_other_order_less_best_altermagnet_meV_per_magnetic_atom": -18}, "structure": {"cell": {"a": 9.477, "c": 4.671}, "sites": [["Mn", "8g", 0.0327, 0.1439, 0.2382], ["Mn", "8g", 0.0794, 0.6054, 0.0075], ["Mn", "8g", 0.1781, 0.7188, 0.4931], ["P", "8g", 0.0413, 0.2038, 0.7359]], "relaxed_in": "r²SCAN", "starting_structure": "a measured one from the Crystallography Open Database"}, "ground_state": {"method": "r²SCAN", "program": "dft", "energy_above_hull_meV_per_atom": 24, "magnetic_order": "antiferromagnetic"}, "notes_on_the_results": {"notes": ["In the calculated order, spins are parallel out to 2.50 Å, and opposed in all of the Mn1–Mn3 pairs at 2.67 Å and in none of the Mn2–Mn3 pairs at 2.68 Å. An element's sites are numbered as they come in the structure. The real crystal's pattern can be another.", "It isn't an altermagnet, since a translation takes one spin's atoms to the other's, which makes the two spins' bands the same at every k-point. Of the orders that were searched, the best altermagnet lies 18 meV per Mn higher. That compares the best order of each sort on the structure and k-points of the search's rougher runs, and so leaves out what each gains by relaxing.", "The remaining notes are on the crystal's structure and ground state.", "Its volume ends 8% larger than in the measured structure from which it began, which is beyond the usual error.", "Another structure of this formula, one built by analogy with a form of V₃P, in space group P4_2/n, lies 6 meV per atom below the crystal."]}}